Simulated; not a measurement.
{"formula": "Na3VSe4", "space_group": "P-43m", "property": "band gap", "method": {"name": "HSE06, without phonons or spin–orbit coupling, but for the values that name the coupling", "program": "dft", "known_error": "We have no test on such crystals, and in our tests on other compounds of early transition metals HSE06 was usually wider than the measured gap, mostly an edge of absorption, by 0.4 to 1.0 eV."}, "values": {"band_gap_eV": 2.59, "gap_type": "indirect", "valence_top_at": "M", "conduction_bottom_at": "Γ", "least_direct_gap_eV": 2.75, "least_direct_gap_at": "M", "band_gap_with_spin_orbit_eV": 2.57}, "structure": {"cell": {"a": 6.999}, "sites": [["Na", "3c", 0, 0.5, 0.5], ["V", "1b", 0.5, 0.5, 0.5], ["Se", "4e", 0.3112, 0.3112, 0.3112]], "relaxed_in": "r²SCAN+rVV10", "starting_structure": "a calculated one from the Open Quantum Materials Database"}, "ground_state": {"method": "r²SCAN+rVV10", "program": "dft", "energy_above_hull_meV_per_atom": 101, "band_gap_eV": 1.82, "magnetic_order": "none"}, "notes_on_the_results": {"notes": ["The gap with spin–orbit coupling is HSE06's, less the 0.02 eV that the coupling takes from the gap in r²SCAN on this structure.", "The remaining notes are on the crystal's structure and ground state.", "The crystal lies 101 meV per atom above another structure of this formula, one from our own calculations in space group P-42_1c."]}, "run_times": {"this_property": ["HSE06 single point (8 atoms, 32 k-points): 19 s on 16 vCPUs (Intel Xeon).", "r²SCAN single point, 2 runs (8 atoms): 9 s (32 k-points) and 11 s (108 k-points) on 4 vCPUs (Intel Xeon).", "r²SCAN single point with band energies, 2 runs (8 atoms, 32 k-points): 10 s (bands at 6 k-points) and 23 s (bands at 19 k-points) on 4 vCPUs (Intel Xeon).", "r²SCAN+SOC single point with band energies (8 atoms, 32 k-points, with a search for the band edges over many further k-points): 24 s on 16 vCPUs (Intel Xeon).", "Together these used 15 vCPU-minutes.", "Of these, the runs added for a study of the band edges with spin–orbit coupling (methods run: r²SCAN, r²SCAN+SOC) used 9.9 vCPU-minutes.", "A calculation may also rest on runs that weren't added for it."]}}